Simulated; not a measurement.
{"formula": "NiCo3O8", "space_group": "R-3m", "property": "lattice thermal conductivity", "of": {"temperature_K": 600}, "method": {"name": "the phonons' Boltzmann equation with three-phonon, four-phonon and isotope scattering but none by spins, and wave-like tunnelling between branches, on forces from r²SCAN+U+rVV10", "program": "The DFT code, phono3py 4.13 and FourPhonon 1.3, with our own scripts for the force constants", "known_error": "In our test of r²SCAN+rVV10 near 300 K on 14 crystals of layers or chains, and none of molecules, it was typically a factor of 1.4 from the measured value, and mostly too high. None of those was a metal or a magnet, or held hydrogen."}, "notes": ["The conductivity is a mean over directions, for the perfect lattice as it is at 0 K, whether or not that survives to this temperature.", "The force constants were fitted to the forces in 46 randomly displaced supercells, with Born charges found by perturbation theory with PBEsol+U, on the crystal as relaxed in that, with a U of 3.32 eV on Co and 6.2 eV on Ni.", "Across weak bonds the value is the least sure: in three layered crystals, other random supercells moved it by 11 to 24%, and the ratio of the best direction to the worst by up to 37%.", "The strongest bonds set the cubic forces' share, which says little of a loosely held atom.", "The carriers' medians are weighted by the heat that each mode carries, and that of the free path needn't be the product of the other two. These medians follow whichever modes still carry the heat, so more scattering can raise them.", "The carriers' speed along a direction is only its part that way, and the figures that name no direction are of the mean.", "Branches are counted from the lowest at each wavevector.", "The phonons' mesh has 729 wavevectors, and a listed mode's share of the heat is that of all its equivalent wavevectors together. The modes nearest Γ also stand for the longer waves that the mesh misses, so their shares, and those of the lowest frequencies, depend on the mesh.", "Tunnelling between branches is in the conductivity, and is left out of the shares of the heat and of the medians.", "The crystal is taken as perfectly ordered, and any mixing of its elements on one kind of site, as in a solid solution, would usually lower the conductivity, and greatly if their masses differ widely.", "An element's sites are numbered in the order in which the structure lists them.", "The heat capacity and the diffusivity too are the vibrations' alone.", "Wavevectors q are in the reciprocal axes of the conventional cell.", "The remaining notes are on the crystal's structure and ground state.", "In our tests on oxides, the gap in r²SCAN with a U missed measured ones by 0.5 eV on average, and was about as often too wide as too narrow.", "r²SCAN+U+rVV10 can choose the wrong magnetic order, or give one to a crystal that really has none."], "caution": "The crystal's structure or ground state is in some doubt; see the notes after the results.", "structure": {"cell": {"a": 5.595, "c": 13.104}, "sites": [["Ni", "3a", 0, 0, 0], ["Co", "9e", 0.5, 0, 0], ["O", "6c", 0, 0, 0.2627], ["O", "18h", 0.1657, 0.8343, 0.0712]], "relaxed_in": "r²SCAN+U+rVV10 (U = 2.4 eV on Ni and 2.3 eV on Co)", "starting_structure": "a calculated one from the Materials Project"}, "values": {"conductivity_W_per_m_K": 59, "conductivity_by_axis_W_per_m_K": {"a": 87, "b": 87, "c": 2.9}, "isotopically_pure_conductivity_W_per_m_K": 60, "conductivity_in_100_nm_grains_W_per_m_K": 36, "conductivity_by_axis_within_one_100_nm_grain_W_per_m_K": {"a": 53, "b": 53, "c": 1.8}, "frequency_below_which_heat_is_carried_in_100_nm_grains_cm-1": {"50%": 166, "90%": 365}, "percent_of_heat_by_the_lowest_three_branches_in_100_nm_grains": 52, "lattice_thermal_diffusivity_mm2_per_s": 16, "isochoric_heat_capacity_MJ_per_m3_K": 3.75, "heat_carriers": {"median_free_path_nm": 55, "median_speed_km_per_s": 5.0, "median_lifetime_ps": 9.3, "percent_of_heat_capacity_that_carries_half_the_heat": 3.8}, "heat_carriers_along_the_best_direction": {"median_speed_km_per_s": 4.3, "median_lifetime_ps": 9.0, "percent_of_heat_capacity_that_carries_half_the_heat": 2.2}, "heat_carriers_along_the_worst_direction": {"median_speed_km_per_s": 1.6, "median_lifetime_ps": 17, "percent_of_heat_capacity_that_carries_half_the_heat": 0.27}, "frequency_below_which_heat_is_carried_cm-1": {"50%": 129, "90%": 306}, "percent_of_heat_by_frequency_cm-1": {"0 to 50": 9, "50 to 100": 25, "100 to 150": 23, "150 to 200": 17, "200 to 250": 9, "250 to 300": 6, "300 to 350": 4, "350 to 400": 3, "over 400": 4}, "percent_of_heat_by_branch": {"1": 13, "2": 22, "3": 30, "4": 7, "5": 6, "6": 2, "7 to 36": 20}, "modes_that_carry_the_most_heat": [{"branch": 3, "at": "q = (1/9, 0, 0)", "equivalent_wavevectors": 6, "frequency_cm-1": 64, "speed_km_per_s": 8.3, "lifetime_ps": 53, "percent_of_heat": 3.0}, {"branch": 3, "at": "q = (1/9, 0, 1/3)", "equivalent_wavevectors": 6, "frequency_cm-1": 66, "speed_km_per_s": 8.1, "lifetime_ps": 45, "percent_of_heat": 2.5}, {"branch": 3, "at": "q = (0, 1/9, 1/3)", "equivalent_wavevectors": 6, "frequency_cm-1": 64, "speed_km_per_s": 8.1, "lifetime_ps": 43, "percent_of_heat": 2.3}, {"branch": 2, "at": "q = (1/9, 0, 0)", "equivalent_wavevectors": 6, "frequency_cm-1": 39, "speed_km_per_s": 5.1, "lifetime_ps": 75, "percent_of_heat": 1.6}, {"branch": 3, "at": "q = (1/9, 1/9, 1/3)", "equivalent_wavevectors": 12, "frequency_cm-1": 110, "speed_km_per_s": 8.0, "lifetime_ps": 19, "percent_of_heat": 1.6}, {"branch": 2, "at": "q = (0, 1/9, 1/3)", "equivalent_wavevectors": 6, "frequency_cm-1": 42, "speed_km_per_s": 5.0, "lifetime_ps": 59, "percent_of_heat": 1.3}, {"branch": 2, "at": "q = (1/9, 0, 1/3)", "equivalent_wavevectors": 6, "frequency_cm-1": 40, "speed_km_per_s": 4.9, "lifetime_ps": 60, "percent_of_heat": 1.2}, {"branch": 3, "at": "q = (1/9, 1/9, 2/3)", "equivalent_wavevectors": 12, "frequency_cm-1": 112, "speed_km_per_s": 7.8, "lifetime_ps": 16, "percent_of_heat": 1.2}], "heat_capacity_weighted_anharmonic_linewidth_percent_of_frequency": 0.62, "cubic_forces_at_classical_thermal_displacements_percent_of_harmonic": 17, "four_phonon_percent_of_heat_carrying_phonons_scattering": 7, "tunnelling_percent_of_conductivity": 2}, "ground_state": {"method": "r²SCAN+U+rVV10", "program": "dft", "energy_above_hull_meV_per_atom": 189, "magnetic_order": "antiferromagnetic"}, "notes_on_the_results": {"notes": ["The forces are those of the antiferromagnetic state that was calculated, at 0 K. Its spins or orbitals then have less symmetry than the crystal, so the fit averages the force constants over their domains, and misses the harmonic forces by 2.8%. Heat that the spins carry is left out, and so is their scattering of phonons. That scattering would lower the lattice's part, above all where the spins are disordered. In our test at 300 K, MnF₂, MnO and MnTe, and NiO and Fe₂O₃ with a U, came out at 0.7 to 1.4 times their measured conductivities, but Cr₂O₃ at 3.4 times.", "The conductivity would be 10% higher without four-phonon scattering, and 13% lower in the relaxation-time approximation.", "Our own correction for the longest sound waves, which phono3py's mesh samples poorly, gives 6% of the conductivity.", "The grains' walls are taken to scatter every phonon. The conductivity in grains includes 1.5 W/(m K) of tunnelling, which was calculated again with the walls' scattering added to the modes' widths. The values by axis within one grain include tunnelling.", "By the fitted force constants, the lowest optical mode at Γ is 214 cm⁻¹, moving the atoms mostly along c, with 81% of its kinetic energy on Co and 19% on O (14% on O2); and the lowest mode of the waves that double the cell, at q = (0, 0, 3/2), is 36 cm⁻¹, moving the atoms mostly perpendicular to c, with 49% of its kinetic energy on Co, 35% on O (26% on O2) and 16% on Ni. Under 40 cm⁻¹ the fit can be off by tens of cm⁻¹, and can hide a weak instability. A mode can be low because its atoms are heavy, so these shares needn't show which atom is held most loosely.", "A separate calculation of its harmonic spectrum, by frozen waves, found no imaginary mode at its own wavevectors.", "The remaining notes are on the crystal's structure and ground state.", "In its magnetic order, a distortion strains the crystal by up to 0.4%, which is averaged out in the structure that is given."]}, "run_times": {"this_property": ["Drawing of randomly displaced supercells: 2 s on 4 vCPUs (AMD EPYC).", "r²SCAN+U+rVV10 single point, 50 runs (spin-polarised): from 26 s (72 atoms, 2×2×2 k-mesh) to 4.8 min (120 atoms, 18 k-points) on 16 vCPUs, summing to 74 min.", "PBEsol+U single point, 4 runs (24 atoms, spin-polarised): from 7 s (24 k-points, light settings) to 23 s (48 k-points) on 4 vCPUs (AMD EPYC), summing to 53 s.", "PBEsol+U single point (24 atoms, 192 k-points, spin-polarised): 15 s on 16 vCPUs (AMD EPYC).", "PBEsol+U search for the lowest filling of the orbitals, 2 runs (24 atoms, 15 k-points, spin-polarised, light settings): 9 to 71 s each on 4 vCPUs (AMD EPYC).", "PBEsol+U relaxation, 3 runs (24 atoms, spin-polarised): from 12 s (72 k-points, 2 steps) to 30 s (98 k-points, 11 steps) on 16 vCPUs (AMD EPYC), summing to 66 s.", "PBEsol+U single point with band energies, 3 runs (24 atoms, 160 k-points, spin-polarised): from 15 s (bands at 43 k-points) to 43 s (bands at 161 k-points) on 16 vCPUs, summing to 75 s.", "PBEsol+U DFPT permittivity and Born charges with their ground state (24 atoms, 100 k-points, further k-points of its own for the field's response, spin-polarised): 5.2 min on 16 vCPUs (Intel Xeon).", "phono3py and FourPhonon, phonon Boltzmann transport with three-phonon scattering and randomly sampled four-phonon processes, after a fit of force constants to given forces (12 atoms, 729 three-phonon q-points): 3.5 min on 16 vCPUs (AMD EPYC).", "Together these used 23 vCPU-hours."]}}